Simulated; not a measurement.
{"material": "amorphous SiO₂/largely crystalline HfO₂ with an oxide layer of 75% Sc and 25% La", "family": "dipole layers between amorphous silica and largely crystalline hafnia", "design": {"dopant": "La", "codopant": "Sc", "share": 75}, "added_cations_1e14_per_cm2": {"La": 1.81, "Sc": 5.44}, "method": "Learned potentials made this structure. NEP89 quenched the two films, and PET-MAD relaxed them, and then, with every mass set to 25 u, melted the middle of the stack at 5000 K, held it at 3200 K for 4.5 ps, cooled it to 1400 K in 9 ps and then to 100 K, and relaxed it. r²SCAN at 500 eV (PAW, Γ point, dipole correction) then relaxed it for up to 12 steps, towards 0.12 eV/Å. Atoms tagged 0 stayed where the potentials put them, and those tagged 2 moved as one body. The undoped stacks' and crystalline oxides' values were calculated beforehand in the DFT code, with the same PAW files. A threshold shift is the vacuum step of a blank, which is the same stack with a layer of HfO₂, less this stack's.", "check_against_measurements": "This method missed its check: for six elements, differences between mean shifts were 0.32 V off, where 0.25 was allowed and predicting no change gives 0.44. That supports a large change's direction, and not its size. The other quantities are unchecked. Measured with Sc alone, in other stacks: −0.05 V for a whole film of its oxide, with fixed charge taken out (Adachi et al., ECS Transactions 11(4), 157, 2007).", "limits": "There is no silicon channel, gate metal or fixed charge, and the layer was put at the interface by hand. The potentials have no explicit long-range electrostatics. PET-MAD's energies favour large dipoles more than r²SCAN's do, so it probably exaggerates differences between layers. The slab's free faces can set its gap. The melt's height is fixed by an assumed volume for each oxide, which the added thickness mostly repeats.", "note": "This is one small glass. Its step scatters from glass to glass by 0.6 to 1.2 V, depending on the layer, so only the mean of many is a prediction. A state's shares are as the DFT code divides it among the atoms, and another division would give other shares.", "zero_of_the_shifts": "The blank only adds HfO₂ to HfO₂, which should shift nothing, yet its vacuum step lies 0.26 ± 0.05 V from that of the stack with no layer, for an unknown cause. So the zero of these shifts is unsure by about that much, and those from the blank were mostly more negative than the measured ones.", "threshold_shift_of_all_cells_V": {"mean": -0.344, "standard_error": 0.061, "cells": 128, "mean_from_the_stack_with_no_layer": -0.079}, "r2SCAN": {"vacuum_step_hafnia_less_silica_eV": -1.233, "slab_gap_eV": 3.824, "highest_filled_state_shares": {"O": 0.93, "Si": 0.0, "Hf": 0.03, "Sc": 0.02, "La": 0.03}, "lowest_empty_state_shares": {"O": 0.47, "Si": 0.0, "Hf": 0.53, "Sc": 0.0, "La": 0.0}, "threshold_shift_V": 0.062, "largest_force_left_eV_per_angstrom": 0.087, "dopants": {"La": {"effective_coordination_number": 5.79, "oxygen_bond_angstrom": 2.422, "share_of_its_oxygens_on_Si": 0.33, "share_of_its_oxygens_on_Hf": 0.67}, "Sc": {"effective_coordination_number": 4.77, "oxygen_bond_angstrom": 2.082, "share_of_its_oxygens_on_Si": 0.41, "share_of_its_oxygens_on_Hf": 0.67}}, "Si_O_Si_bridges": 39, "oxygens_on_one_Si": 18, "O_O_bonds": 0}, "structure_from_the_learned_potentials": {"cell_angstrom": [10.5, 10.5, 29.0], "elements": "O O O O O Si Si O O O O O O O Si O O Si O O O Si Si Si Si O O Si O O O Si O Si O O O O O O O Si O O O Si O Si O O Si Si O O Si O Si O O Si Si O O O Si O Si O O Si O Si Hf Hf Hf Hf Hf O O O O Hf O O Hf O Hf Hf Hf O O O O Hf O Hf O O O O O O O O O O O O O O O Hf Hf O Hf O Hf O O O Hf O Hf O O O O Hf O Hf O Hf Hf Hf O O O O O O O O O Hf Sc O O Sc O La O O O O Sc O O La O O Sc O Sc Sc", "tags": "11101111001111100001111010001011000001101101100001000001001011000110000121212121212221212211122211122221221121121221221211112211111121221221221111111111111111111111", "positions_angstrom": [[5.081, 0.028, 14.9], [1.998, 8.276, 10.803], [2.113, 4.62, 10.185], [6.349, 4.383, 5.859], [6.544, 8.828, 9.589], [4.044, 4.958, 13.996], [1.948, 4.078, 11.736], [5.618, 4.985, 13.441], [3.03, 7.819, 6.211], [0.044, 4.913, 8.589], [10.004, 0.239, 10.171], [7.352, 2.291, 12.154], [10.316, 9.36, 12.355], [7.041, 4.576, 11.228], [1.335, 8.733, 12.247], [4.617, 9.996, 6.38], [5.6, 1.878, 5.865], [1.66, 4.864, 8.646], [2.139, 3.711, 7.613], [3.396, 4.568, 12.503], [8.651, 7.625, 14.059], [7.798, 3.126, 10.82], [2.482, 9.199, 9.506], [7.954, 4.515, 6.123], [7.426, 6.156, 10.919], [3.749, 8.804, 8.56], [10.024, 2.492, 7.545], [2.183, 3.877, 5.992], [5.29, 9.623, 12.071], [4.959, 3.397, 7.938], [1.161, 7.427, 13.181], [1.506, 0.012, 16.052], [3.728, 3.622, 5.562], [8.817, 10.15, 6.259], [9.662, 0.844, 5.528], [1.021, 2.878, 5.397], [1.15, 9.013, 8.558], [6.6, 7.313, 11.806], [6.858, 6.358, 9.419], [2.187, 6.271, 8.05], [0.725, 4.746, 12.534], [6.452, 8.906, 11.238], [5.723, 0.973, 8.338], [9.392, 8.461, 10.005], [2.753, 0.177, 10.004], [6.803, 7.678, 8.41], [1.872, 5.429, 5.584], [10.202, 9.527, 9.042], [5.679, 7.827, 7.241], [2.357, 9.885, 12.762], [5.149, 3.364, 6.311], [10.038, 2.383, 5.917], [9.385, 9.998, 7.76], [8.171, 4.303, 7.738], [5.798, 0.552, 6.756], [4.523, 2.455, 10.421], [9.48, 3.697, 8.487], [8.848, 3.365, 5.377], [1.144, 8.382, 18.342], [4.233, 8.568, 7.046], [1.485, 7.687, 16.859], [9.228, 3.324, 10.088], [7.244, 10.468, 6.376], [8.555, 5.945, 5.606], [9.135, 7.288, 6.326], [1.959, 2.494, 11.824], [5.43, 2.36, 9.089], [8.223, 7.359, 7.685], [0.26, 7.228, 6.504], [1.817, 6.752, 6.539], [8.934, 8.699, 5.524], [9.297, 9.637, 11.17], [1.051, 1.397, 23.187], [9.98, 6.14, 13.188], [3.646, 3.147, 22.102], [1.183, 7.485, 19.992], [8.894, 6.647, 22.079], [8.501, 1.47, 17.72], [2.529, 4.896, 21.806], [3.296, 7.082, 19.978], [7.774, 4.898, 21.794], [9.175, 8.908, 15.487], [5.016, 3.151, 23.575], [7.459, 10.141, 23.612], [6.311, 1.395, 23.198], [8.873, 10.071, 19.961], [3.647, 6.649, 22.099], [4.24, 1.914, 15.729], [8.892, 10.147, 22.078], [2.203, 3.145, 23.623], [8.616, 5.11, 14.341], [3.648, 3.254, 20.011], [0.1, 10.25, 15.293], [6.311, 4.897, 23.195], [10.261, 3.147, 23.554], [1.055, 4.894, 23.189], [6.123, 2.535, 19.265], [8.935, 2.897, 19.971], [1.197, 0.652, 17.492], [5.056, 1.403, 21.617], [5.056, 8.397, 21.615], [7.46, 6.647, 23.61], [2.202, 6.647, 23.616], [8.057, 8.672, 17.218], [7.775, 8.396, 21.791], [10.303, 1.4, 21.597], [1.121, 5.712, 19.213], [5.977, 8.002, 15.057], [10.304, 8.401, 21.599], [6.413, 5.571, 16.049], [5.073, 0.81, 17.305], [6.312, 8.394, 23.194], [6.532, 0.914, 13.745], [7.459, 3.148, 23.612], [1.055, 8.398, 23.186], [7.68, 10.268, 14.966], [3.644, 10.15, 22.098], [5.015, 10.15, 23.57], [3.813, 3.816, 15.087], [2.2, 10.148, 23.619], [4.792, 8.466, 19.43], [9.343, 6.847, 19.88], [7.671, 1.26, 19.435], [2.584, 0.92, 15.265], [10.262, 6.648, 23.553], [5.015, 6.649, 23.575], [4.834, 8.278, 17.444], [7.988, 8.373, 19.198], [6.402, 7.134, 19.578], [6.935, 6.374, 14.35], [6.343, 2.307, 15.115], [2.672, 4.316, 18.631], [8.892, 3.148, 22.079], [4.372, 1.552, 19.059], [2.528, 1.399, 21.804], [10.303, 4.895, 21.601], [7.784, 9.803, 11.716], [2.53, 8.401, 21.806], [5.054, 4.902, 21.616], [3.784, 10.208, 19.899], [10.259, 10.153, 23.552], [7.775, 1.396, 21.8], [2.244, 8.978, 16.09], [9.78, 4.677, 19.236], [4.585, 6.427, 16.654], [4.606, 5.173, 18.267], [2.5, 6.433, 17.016], [5.307, 3.4, 12.072], [6.932, 2.65, 9.575], [7.875, 3.73, 16.404], [7.813, 4.878, 18.578], [3.796, 6.407, 14.621], [4.725, 1.82, 13.037], [6.447, 9.861, 19.202], [3.204, 1.036, 11.677], [1.046, 3.262, 19.262], [8.927, 6.238, 11.508], [3.893, 8.726, 14.067], [3.377, 2.684, 17.553], [0.058, 7.488, 16.141], [10.487, 1.97, 18.223], [9.95, 3.818, 17.409], [6.105, 4.96, 19.529], [6.168, 9.632, 16.464]]}, "structure_after_r2SCAN": {"cell_angstrom": [10.5, 10.5, 29.0], "elements": "O O O O O Si Si O O O O O O O Si O O Si O O O Si Si Si Si O O Si O O O Si O Si O O O O O O O Si O O O Si O Si O O Si Si O O Si O Si O O Si Si O O O Si O Si O O Si O Si Hf Hf Hf Hf Hf O O O O Hf O O Hf O Hf Hf Hf O O O O Hf O Hf O O O O O O O O O O O O O O O Hf Hf O Hf O Hf O O O Hf O Hf O O O O Hf O Hf O Hf Hf Hf O O O O O O O O O Hf Sc O O Sc O La O O O O Sc O O La O O Sc O Sc Sc", "tags": "11101111001111100001111010001011000001101101100001000001001011000110000121212121212221212211122211122221221121121221221211112211111121221221221111111111111111111111", "positions_angstrom": [[5.465, 0.036, 14.797], [2.055, 8.297, 10.775], [2.187, 4.601, 10.146], [6.349, 4.383, 5.859], [6.649, 8.871, 9.548], [4.23, 5.08, 13.866], [2.117, 4.056, 11.692], [5.793, 5.1, 13.294], [3.03, 7.819, 6.211], [0.044, 4.913, 8.589], [10.053, 0.262, 10.151], [7.469, 2.273, 12.046], [10.455, 9.45, 12.371], [7.101, 4.564, 11.138], [1.458, 8.761, 12.234], [4.617, 9.996, 6.38], [5.6, 1.878, 5.865], [1.66, 4.864, 8.646], [2.139, 3.711, 7.613], [3.555, 4.618, 12.405], [8.905, 7.616, 13.933], [7.864, 3.126, 10.734], [2.49, 9.232, 9.486], [7.954, 4.515, 6.123], [7.49, 6.148, 10.855], [3.749, 8.804, 8.56], [10.024, 2.492, 7.545], [2.183, 3.877, 5.992], [5.383, 9.679, 11.937], [4.959, 3.397, 7.938], [1.254, 7.437, 13.118], [1.868, 0.079, 15.896], [3.728, 3.622, 5.562], [8.817, 10.15, 6.259], [9.662, 0.844, 5.528], [1.021, 2.878, 5.397], [1.15, 9.013, 8.558], [6.751, 7.36, 11.764], [6.814, 6.362, 9.402], [2.187, 6.271, 8.05], [0.887, 4.695, 12.49], [6.578, 8.941, 11.187], [5.723, 0.973, 8.338], [9.444, 8.477, 10.061], [2.769, 0.21, 9.974], [6.803, 7.678, 8.41], [1.872, 5.429, 5.584], [10.202, 9.527, 9.042], [5.679, 7.827, 7.241], [2.51, 9.888, 12.72], [5.149, 3.364, 6.311], [10.038, 2.383, 5.917], [9.385, 9.998, 7.76], [8.171, 4.303, 7.738], [5.798, 0.552, 6.756], [4.674, 2.44, 10.451], [9.48, 3.697, 8.487], [8.848, 3.365, 5.377], [1.547, 8.503, 18.166], [4.233, 8.568, 7.046], [1.849, 7.748, 16.705], [9.313, 3.302, 10.076], [7.244, 10.468, 6.376], [8.555, 5.945, 5.606], [9.135, 7.288, 6.326], [2.164, 2.478, 11.817], [5.496, 2.375, 9.07], [8.223, 7.359, 7.685], [0.26, 7.228, 6.504], [1.817, 6.752, 6.539], [8.934, 8.699, 5.524], [9.409, 9.681, 11.2], [1.565, 1.58, 22.965], [10.146, 6.11, 13.028], [4.16, 3.33, 21.88], [1.659, 7.62, 19.808], [9.408, 6.83, 21.857], [8.942, 1.613, 17.512], [3.043, 5.078, 21.584], [3.776, 7.243, 19.766], [8.288, 5.081, 21.572], [9.544, 8.938, 15.294], [5.53, 3.334, 23.353], [7.973, 10.324, 23.39], [6.825, 1.578, 22.976], [9.329, 10.243, 19.746], [4.161, 6.832, 21.877], [4.595, 1.996, 15.504], [9.406, 10.33, 21.856], [2.717, 3.327, 23.401], [8.837, 5.086, 14.184], [4.118, 3.445, 19.79], [0.457, 10.305, 15.161], [6.825, 5.08, 22.973], [10.775, 3.329, 23.332], [1.569, 5.077, 22.967], [6.586, 2.698, 18.997], [9.418, 3.053, 19.735], [1.617, 0.741, 17.332], [5.57, 1.586, 21.395], [5.57, 8.58, 21.393], [7.974, 6.83, 23.388], [2.716, 6.83, 23.394], [8.466, 8.744, 17.018], [8.289, 8.579, 21.569], [10.817, 1.583, 21.375], [1.574, 5.865, 19.013], [6.24, 7.985, 14.963], [10.818, 8.584, 21.377], [6.708, 5.574, 15.886], [5.492, 0.955, 17.1], [6.826, 8.577, 22.972], [6.852, 0.905, 13.615], [7.973, 3.331, 23.39], [1.569, 8.581, 22.964], [8.044, 10.296, 14.791], [4.158, 10.333, 21.876], [5.529, 10.333, 23.348], [4.087, 3.907, 14.931], [2.714, 10.33, 23.397], [5.256, 8.64, 19.24], [9.814, 7.019, 19.675], [8.125, 1.418, 19.227], [2.956, 0.942, 15.076], [10.776, 6.831, 23.331], [5.529, 6.831, 23.353], [5.19, 8.44, 17.278], [8.462, 8.519, 19.003], [6.867, 7.305, 19.368], [7.189, 6.401, 14.202], [6.7, 2.368, 14.91], [3.126, 4.495, 18.399], [9.406, 3.331, 21.857], [4.813, 1.739, 18.832], [3.042, 1.582, 21.582], [10.817, 5.078, 21.379], [7.884, 9.85, 11.737], [3.044, 8.584, 21.584], [5.568, 5.084, 21.394], [4.276, 10.389, 19.697], [10.773, 10.336, 23.33], [8.289, 1.579, 21.578], [2.589, 9.036, 15.929], [10.237, 4.833, 18.976], [4.982, 6.595, 16.461], [5.047, 5.346, 18.071], [2.886, 6.511, 16.874], [5.44, 3.399, 12.101], [7.031, 2.648, 9.467], [8.246, 3.778, 16.254], [8.267, 5.048, 18.371], [3.986, 6.528, 14.469], [4.901, 1.807, 13.064], [6.923, 10.006, 18.91], [3.387, 1.014, 11.637], [1.502, 3.423, 19.014], [9.011, 6.186, 11.383], [4.157, 8.843, 13.976], [3.794, 2.823, 17.342], [0.408, 7.531, 16.024], [10.936, 2.121, 18.022], [10.379, 3.961, 17.17], [6.557, 5.144, 19.319], [6.564, 9.733, 16.364]]}, "run_times": ["melt and quench of 2 cells with the learned potential PET-MAD, 64 runs (164 atoms): 1,986 to 5,424 s each on 4 vCPUs (AMD EPYC, Intel Xeon).", "r²SCAN relaxation, 128 runs (164 atoms): 110 to 802 s each on 16 vCPUs (AMD EPYC, Intel Xeon).", "HSE06 single point, 4 runs (164 atoms): 373 to 626 s each on 16 vCPUs (AMD EPYC, Intel Xeon)."]}